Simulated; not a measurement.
{"material": "TaN on InGaP₂(110)", "family": "semiconductors under one contact", "design": {"semiconductor": "InGaP2", "face": "(110)", "contact": "TaN"}, "name": "TaN on InGaP₂(110)", "semiconductor": "InGaP2", "semiconductor_face": "(110)", "contact": "TaN", "contact_structure": "rock salt", "contact_space_group": "Fm-3m", "spin": "none, so any magnetic order is left out", "terminating_element": null, "segregated_element": null, "method": "Periodic cells of alternating semiconductor and contact, each with two interfaces and its own orientation of the contact, which takes the strain. The learned potential PET-MAD chose each cell's endings and arrangement. Our DFT code then relaxed all but the semiconductor's middle in r²SCAN (PAW, 480 eV). A barrier joins r²SCAN's Fermi level to the bulk's HSE06 band edges through the electrostatic potential in that middle, with spin–orbit coupling in the valence edge. It and the interface energy are means of the cell's two interfaces. The interface energy is against the bulk semiconductor and a bulk supercell of the strained contact that is free to distort, at the chemical potentials given, which are in the middle of any range that is left free, and against the pure element for any added atoms. That supercell has the area in which the cell was searched, and is at least 8 Å thick. The interface energy with no reservoir has each cell at the potentials that favour it least, of those that the two crystals allow with the difference between the two mixed elements held as given. A relaxation has settled once its forces are under 0.12 eV/Å and the next step promises under 0.03 eV, or once they are under 0.35 eV/Å and two steps have gained under 0.03 eV.", "check_against_measurements": {"summary": "The calculated electron barriers were compared with 84 published values, for cleanly laid metals and a few silicides on 16 semiconductors, and their difference between two semiconductors under one contact was 0.42 eV off (root mean square), or 0.38 eV without two partly finished cases. Diamond, SiC, GaN and ZnO were then set aside, as their barriers had been 0.6 to 1.2 eV off in separate checks of changing the contact, and on the other eleven it was 0.30 eV off, against 0.58 eV for predicting none, with barriers that were 0.16 eV too low on average, and nearly 0.4 eV on ZnS, ZnTe and CdTe. The difference between two contacts on one III–V crystal was worse than predicting none, and so was that between two nitrides or other such compounds on Si or Ge. On Ge, counting a later comparison, six of the seven contacts that were calculated under 0.35 eV measure 0.49 to 0.60. The ordered alloys, InAs, GaSb, AlSb, AlP, BP, BAs, BeTe, CdSe, the polar faces of CdS, compound contacts on any of these but Si and Ge, hole barriers, interface energies and the effect of changing the face are unchecked.", "properties": {"electron barrier": {"bar": "missed, with an error in a change of 0.42 eV, against a bar of 0.40 and 1.50 for predicting no change, once two partly finished cases are counted", "least_change_taken_as_resolved": "0.45 eV"}}, "failed": {"a barrier's change between two contacts on one III–V crystal": "an error in a change of 0.22 eV, against a bar of 0.40 and 0.17 for predicting no change", "a barrier's change between two nitrides or other such compounds on Si or Ge": "an error in a change of 0.36 eV, against a bar of 0.40 and 0.26 for predicting no change"}}, "notes": ["every interface is clean and at 0 K; the search lets the outer 3 to 4 Å of each crystal mix, which for a reactive metal can take up most or all of the contact, as that may be only 11 Å thick", "the search is short and can miss the lowest arrangement, and the barriers have no image lowering or band bending", "the k-mesh is shifted to leave out the zone's centre, so states at a band's very edge aren't sampled; a negative barrier means that the Fermi level lies in the band, and its size is rough", "VASP supplied the band edges' small steps from the k-mesh to the true extrema, and the spin–orbit shift", "the two mixed elements' chemical potentials differ as the energies of formation of InP and GaP do, or as nearly as the contact allows", "InGaP₂ is an ordered crystal, which stands for the alloy with equal parts"], "caution": "Some of these results are doubtful; see the notes after them.", "electron_barrier_eV": 0.7, "hole_barrier_eV": 1.04, "hse06_band_gap_eV": 1.73, "interface_energy_J_per_m2": 0.93, "interface_energy_with_no_reservoir_J_per_m2": 1.6, "values_are": "means over the cells", "cells_without_a_result": 0, "barrier_standard_error_eV": 0.1, "barrier_standard_error_is": "from these cells' scatter", "chemical_potentials_against_the_elements_eV": {"In": -0.35, "Ga": -0.64, "P": -0.35, "Ta": -0.96, "N": -0.96}, "cells": [{"contact_face": "(111)", "contact_strains_percent": [6.1, -3.5], "area_angstrom2": 68.6, "formula": "Ga18In22N48P39Ta40", "electron_barrier_eV": 0.41, "hole_barrier_eV": 1.33, "interface_energy_J_per_m2": 1.18, "rough_electron_barriers_at_the_semiconductors_upper_and_lower_faces_from_the_field_in_its_middle_eV": [0.61, 0.2], "k_mesh": [6, 2, 1], "largest_force_eV_per_angstrom": 0.185, "relaxation_settled": true, "thickest_mixed_layer_angstrom": 0.0, "contact_atoms": 88, "contact_atoms_over_3.6_angstrom_from_the_semiconductors": 70, "structure_from_the_learned_potential": {"lattice_angstrom": [[0.0, 5.714, 0.0], [-12.006, 0.0, 0.0], [-4.926, 0.428, 42.462]], "species": ["N", "N", "N", "N", "N", "N", "N", "N", "Ta", "Ta", "Ta", "Ta", "Ta", "Ta", "Ta", "N", "N", "N", "N", "N", "N", "N", "N", "Ta", "P", "In", "In", "P", "P", "In", "P", "P", "Ga", "Ga", "Ga", "P", "In", "In", "P", "In", "P", "P", "Ga", "P", "Ga", "P", "Ga", "P", "P", "In", "P", "In", "P", "In", "Ga", "P", "Ga", "P", "Ga", "P", "P", "In", "P", "In", "P", "In", "Ga", "P", "Ga", "P", "Ga", "P", "P", "In", "P", "In", "P", "In", "Ga", "P", "Ga", "P", "Ga", "P", "P", "P", "P", "In", "In", "In", "P", "Ga", "Ga", "Ga", "P", "P", "In", "In", "In", "P", "P", "P", "In", "N", "N", "N", "N", "N", "N", "N", "N", "Ta", "Ta", "Ta", "Ta", "Ta", "Ta", "Ta", "Ta", "N", "N", "N", "N", "N", "N", "N", "N", "Ta", "Ta", "Ta", "Ta", "Ta", "Ta", "Ta", "Ta", "N", "N", "N", "N", "N", "N", "N", "N", "Ta", "Ta", "Ta", "Ta", "Ta", "Ta", "Ta", "Ta", "N", "N", "N", "N", "N", "N", "N", "N", "Ta", "Ta", "Ta", "Ta", "Ta", "Ta", "Ta", "Ta"], "cartesian_positions_angstrom": [[-5.994, 1.176, -17.004], [-7.498, 3.748, -16.91], [-4.498, 3.75, -16.897], [0.012, 1.118, -17.034], [-3.028, 1.105, -16.928], [-8.98, 1.104, -16.927], [-10.491, 3.751, -16.926], [-1.5, 3.747, -16.936], [-7.473, 1.849, -15.517], [-4.516, 1.854, -15.513], [-3.015, 4.754, -15.76], [-8.982, 4.753, -15.763], [-10.499, 1.842, -15.584], [-1.49, 1.845, -15.596], [0.005, 4.758, -14.106], [0.005, 2.868, -14.651], [-4.55, 5.802, -14.643], [-7.442, 5.802, -14.645], [-10.462, 5.798, -14.577], [-1.53, 5.798, -14.582], [-2.933, 2.869, -14.574], [-9.058, 2.871, -14.573], [-5.998, 2.884, -14.43], [-5.997, 4.751, -13.839], [0.009, 4.164, -11.762], [-9.696, 2.934, -12.326], [-2.293, 2.925, -12.325], [-4.213, 4.486, -11.882], [-7.774, 4.491, -11.879], [-5.996, 2.773, -11.508], [-2.034, 1.321, -10.23], [-9.956, 1.325, -10.231], [0.007, 5.773, -10.015], [-8.04, 5.66, -9.87], [-3.954, 5.658, -9.875], [-5.994, 1.132, -9.745], [-10.051, 2.794, -8.083], [-1.946, 2.794, -8.083], [0.005, 4.438, -8.036], [-5.998, 2.919, -7.917], [-8.063, 4.354, -7.938], [-3.934, 4.353, -7.94], [-8.004, 0.0, -6.003], [-10.005, 1.308, -6.003], [-4.002, 0.0, -6.003], [-6.003, 1.308, -6.003], [0.0, 0.0, -6.003], [-2.001, 1.308, -6.003], [-8.004, 4.406, -4.002], [-10.005, 2.857, -4.002], [-4.002, 4.406, -4.002], [-6.003, 2.857, -4.002], [0.0, 4.406, -4.002], [-2.001, 2.857, -4.002], [-8.004, 0.0, -2.001], [-10.005, 1.308, -2.001], [-4.002, 0.0, -2.001], [-6.003, 1.308, -2.001], [0.0, 0.0, -2.001], [-2.001, 1.308, -2.001], [-8.004, 4.406, 0.0], [-10.005, 2.857, 0.0], [-4.002, 4.406, 0.0], [-6.003, 2.857, 0.0], [0.0, 4.406, 0.0], [-2.001, 2.857, 0.0], [-8.004, 0.0, 2.001], [-10.005, 1.308, 2.001], [-4.002, 0.0, 2.001], [-6.003, 1.308, 2.001], [0.0, 0.0, 2.001], [-2.001, 1.308, 2.001], [-8.004, 4.406, 4.002], [-10.005, 2.857, 4.002], [-4.002, 4.406, 4.002], [-6.003, 2.857, 4.002], [0.0, 4.406, 4.002], [-2.001, 2.857, 4.002], [-8.004, 0.0, 6.003], [-10.005, 1.308, 6.003], [-4.002, 0.0, 6.003], [-6.003, 1.308, 6.003], [0.0, 0.0, 6.003], [-2.001, 1.308, 6.003], [-4.036, 4.402, 7.986], [-11.978, 4.401, 7.985], [-8.006, 4.438, 8.049], [-2.005, 2.904, 7.952], [-6.023, 2.833, 8.018], [-9.989, 2.835, 8.016], [-2.007, 1.287, 9.876], [-3.947, 5.668, 9.995], [-0.067, 5.671, 9.989], [-8.012, 5.739, 10.083], [-5.965, 1.31, 10.107], [-10.054, 1.312, 10.103], [-6.036, 3.263, 11.718], [-9.992, 3.26, 11.714], [-2.017, 2.716, 11.944], [-3.851, 4.46, 12.058], [-0.17, 4.454, 12.044], [-8.016, 4.657, 12.221], [-1.988, 0.318, 13.387], [-1.911, 5.667, 15.612], [-9.421, 2.85, 15.676], [-6.409, 2.859, 15.656], [-4.905, 5.667, 15.724], [-10.925, 5.676, 15.709], [-3.401, 2.815, 15.736], [-0.42, 2.858, 15.679], [-7.918, 5.672, 15.72], [-7.912, 3.97, 16.56], [-6.408, 1.149, 16.49], [-9.421, 1.146, 16.531], [-4.906, 3.964, 16.584], [-1.925, 3.97, 16.583], [-10.92, 3.981, 16.571], [-3.416, 1.107, 16.632], [-0.408, 1.158, 16.53], [-3.422, 4.186, 18.137], [-0.406, 4.289, 18.124], [-7.894, 1.597, 17.964], [-6.425, 4.292, 18.127], [-9.412, 4.241, 18.111], [-10.929, 1.611, 17.974], [-4.98, 1.622, 17.991], [-1.86, 1.633, 17.992], [-7.961, 5.453, 19.232], [-6.433, 2.369, 19.359], [-10.878, 5.46, 19.221], [-9.415, 2.34, 19.336], [-1.97, 5.445, 19.193], [-0.401, 2.369, 19.356], [-4.86, 5.452, 19.212], [-3.416, 2.326, 19.335], [-6.41, 0.347, 20.611], [-4.909, 3.533, 20.46], [-9.422, 0.39, 20.682], [-7.936, 3.555, 20.47], [-0.426, 0.348, 20.6], [-10.903, 3.548, 20.457], [-3.409, 0.378, 20.688], [-1.925, 3.544, 20.462], [-9.434, 4.235, 21.92], [-7.899, 1.569, 21.68], [-0.404, 4.221, 21.897], [-10.942, 1.568, 21.679], [-3.427, 4.232, 21.917], [-1.885, 1.568, 21.684], [-6.404, 4.216, 21.9], [-4.941, 1.562, 21.682], [-7.918, 5.421, 22.984], [-6.417, 2.24, 23.118], [-10.936, 5.439, 22.986], [-9.433, 2.231, 23.089], [-1.888, 5.418, 22.988], [-0.4, 2.247, 23.117], [-4.933, 5.433, 23.008], [-3.419, 2.221, 23.088], [-10.918, 3.456, 24.288], [-9.408, 0.363, 24.427], [-1.916, 3.43, 24.154], [-0.426, 0.371, 24.448], [-4.91, 3.435, 24.256], [-3.374, 0.35, 24.409], [-7.934, 3.434, 24.157], [-6.465, 0.359, 24.43]]}, "structure_relaxed_in_r2scan": {"lattice_angstrom": [[0.0, 5.714, 0.0], [-12.006, 0.0, 0.0], [-4.858, 0.108, 42.187]], "species": ["N", "N", "N", "N", "N", "N", "N", "N", "Ta", "Ta", "Ta", "Ta", "Ta", "Ta", "Ta", "N", "N", "N", "N", "N", "N", "N", "N", "Ta", "P", "In", "In", "P", "P", "In", "P", "P", "Ga", "Ga", "Ga", "P", "In", "In", "P", "In", "P", "P", "Ga", "P", "Ga", "P", "Ga", "P", "P", "In", "P", "In", "P", "In", "Ga", "P", "Ga", "P", "Ga", "P", "P", "In", "P", "In", "P", "In", "Ga", "P", "Ga", "P", "Ga", "P", "P", "In", "P", "In", "P", "In", "Ga", "P", "Ga", "P", "Ga", "P", "P", "P", "P", "In", "In", "In", "P", "Ga", "Ga", "Ga", "P", "P", "In", "In", "In", "P", "P", "P", "In", "N", "N", "N", "N", "N", "N", "N", "N", "Ta", "Ta", "Ta", "Ta", "Ta", "Ta", "Ta", "Ta", "N", "N", "N", "N", "N", "N", "N", "N", "Ta", "Ta", "Ta", "Ta", "Ta", "Ta", "Ta", "Ta", "N", "N", "N", "N", "N", "N", "N", "N", "Ta", "Ta", "Ta", "Ta", "Ta", "Ta", "Ta", "Ta", "N", "N", "N", "N", "N", "N", "N", "N", "Ta", "Ta", "Ta", "Ta", "Ta", "Ta", "Ta", "Ta"], "cartesian_positions_angstrom": [[-6.004, 1.202, -16.964], [-7.522, 3.748, -16.893], [-4.486, 3.793, -16.921], [-0.001, 1.124, -16.964], [-3.033, 1.2, -16.911], [-8.961, 1.153, -16.862], [-10.489, 3.723, -16.915], [-1.498, 3.788, -16.956], [-7.525, 1.835, -15.469], [-4.448, 1.844, -15.496], [-3.001, 4.856, -15.753], [-9.009, 4.798, -15.745], [-10.496, 1.739, -15.509], [-1.519, 1.738, -15.532], [-0.005, 4.671, -14.13], [0.002, 2.762, -14.565], [-4.553, 5.819, -14.583], [-7.456, 5.796, -14.591], [-10.463, 5.74, -14.475], [-1.542, 5.755, -14.472], [-2.929, 2.857, -14.517], [-9.069, 2.822, -14.492], [-5.999, 2.894, -14.449], [-5.995, 4.75, -13.862], [-0.003, 4.118, -11.767], [-9.708, 2.952, -12.339], [-2.303, 2.953, -12.362], [-4.229, 4.494, -11.858], [-7.78, 4.5, -11.862], [-6.008, 2.837, -11.414], [-2.045, 1.331, -10.244], [-9.963, 1.326, -10.236], [-0.004, 5.758, -10.076], [-8.052, 5.66, -9.866], [-3.953, 5.664, -9.868], [-6.004, 1.125, -9.734], [-10.063, 2.794, -8.103], [-1.945, 2.793, -8.105], [-0.001, 4.451, -8.042], [-6.003, 2.917, -7.921], [-8.069, 4.352, -7.925], [-3.937, 4.354, -7.927], [-8.004, 0.0, -6.003], [-10.005, 1.308, -6.003], [-4.002, 0.0, -6.003], [-6.003, 1.308, -6.003], [0.0, 0.0, -6.003], [-2.001, 1.308, -6.003], [-8.004, 4.406, -4.002], [-10.005, 2.857, -4.002], [-4.002, 4.406, -4.002], [-6.003, 2.857, -4.002], [0.0, 4.406, -4.002], [-2.001, 2.857, -4.002], [-8.004, 0.0, -2.001], [-10.005, 1.308, -2.001], [-4.002, 0.0, -2.001], [-6.003, 1.308, -2.001], [0.0, 0.0, -2.001], [-2.001, 1.308, -2.001], [-8.004, 4.406, 0.0], [-10.005, 2.857, 0.0], [-4.002, 4.406, 0.0], [-6.003, 2.857, 0.0], [0.0, 4.406, 0.0], [-2.001, 2.857, 0.0], [-8.004, 0.0, 2.001], [-10.005, 1.308, 2.001], [-4.002, 0.0, 2.001], [-6.003, 1.308, 2.001], [0.0, 0.0, 2.001], [-2.001, 1.308, 2.001], [-8.004, 4.406, 4.002], [-10.005, 2.857, 4.002], [-4.002, 4.406, 4.002], [-6.003, 2.857, 4.002], [0.0, 4.406, 4.002], [-2.001, 2.857, 4.002], [-8.004, 0.0, 6.003], [-10.005, 1.308, 6.003], [-4.002, 0.0, 6.003], [-6.003, 1.308, 6.003], [0.0, 0.0, 6.003], [-2.001, 1.308, 6.003], [-4.044, 4.4, 7.977], [-11.971, 4.397, 7.971], [-8.007, 4.441, 8.039], [-2.004, 2.912, 7.952], [-6.03, 2.833, 8.043], [-9.985, 2.834, 8.036], [-2.005, 1.273, 9.838], [-3.959, 5.671, 9.994], [-0.06, 5.658, 9.99], [-8.007, 5.728, 10.091], [-5.976, 1.327, 10.129], [-10.046, 1.317, 10.111], [-6.055, 3.234, 11.834], [-9.999, 3.244, 11.777], [-1.995, 2.7, 11.927], [-3.848, 4.431, 12.025], [-0.176, 4.463, 12.041], [-8.027, 4.679, 12.222], [-2.1, 0.317, 13.326], [-1.764, 5.528, 15.42], [-9.362, 2.758, 15.457], [-6.361, 2.795, 15.394], [-4.942, 5.539, 15.466], [-10.851, 5.567, 15.514], [-3.348, 2.606, 15.67], [-0.325, 2.771, 15.438], [-7.865, 5.564, 15.54], [-7.86, 3.866, 16.369], [-6.309, 1.069, 16.195], [-9.357, 1.051, 16.312], [-4.803, 3.825, 16.36], [-1.939, 3.78, 16.392], [-10.845, 3.884, 16.358], [-3.355, 0.633, 16.664], [-0.37, 1.079, 16.263], [-3.367, 4.247, 17.9], [-0.362, 4.217, 17.906], [-7.811, 1.577, 17.678], [-6.34, 4.226, 17.899], [-9.366, 4.213, 17.888], [-10.871, 1.534, 17.706], [-4.984, 1.574, 17.745], [-1.746, 1.634, 17.739], [-7.903, 5.422, 18.98], [-6.404, 2.279, 19.166], [-10.834, 5.409, 19.001], [-9.35, 2.23, 19.098], [-1.906, 5.41, 18.99], [-0.302, 2.265, 19.155], [-4.794, 5.43, 18.997], [-3.352, 2.324, 19.092], [-6.353, 0.207, 20.402], [-4.871, 3.371, 20.22], [-9.364, 0.22, 20.471], [-7.903, 3.499, 20.174], [-0.351, 0.172, 20.424], [-10.834, 3.445, 20.2], [-3.36, -0.049, 20.582], [-1.833, 3.407, 20.205], [-9.382, 4.045, 21.682], [-7.826, 1.415, 21.443], [-0.327, 4.005, 21.698], [-10.892, 1.413, 21.484], [-3.357, 3.944, 21.697], [-1.905, 1.343, 21.387], [-6.394, 4.007, 21.66], [-4.789, 1.352, 21.435], [-7.86, 5.235, 22.753], [-6.314, 1.955, 22.869], [-10.865, 5.233, 22.765], [-9.369, 1.966, 22.885], [-1.841, 5.143, 22.799], [-0.374, 1.914, 22.892], [-4.871, 5.123, 22.826], [-3.333, 1.835, 22.937], [-10.868, 3.185, 23.989], [-9.338, 0.113, 24.238], [-1.858, 3.122, 23.852], [-0.384, 0.078, 24.25], [-4.819, 3.122, 23.966], [-3.307, 0.084, 24.255], [-7.855, 3.205, 23.818], [-6.407, 0.11, 24.252]]}}, {"contact_face": "(111)", "contact_strains_percent": [3.2, -3.8], "area_angstrom2": 91.5, "formula": "Ga24In28N55P52Ta48", "electron_barrier_eV": 0.74, "hole_barrier_eV": 1.0, "interface_energy_J_per_m2": 0.67, "rough_electron_barriers_at_the_semiconductors_upper_and_lower_faces_from_the_field_in_its_middle_eV": [0.89, 0.59], "k_mesh": [4, 2, 1], "largest_force_eV_per_angstrom": 0.11, "relaxation_settled": true, "thickest_mixed_layer_angstrom": 0.0, "contact_atoms": 103, "contact_atoms_over_3.6_angstrom_from_the_semiconductors": 75, "structure_from_the_learned_potential": {"lattice_angstrom": [[8.004, 0.0, 0.0], [0.0, 11.427, 0.0], [3.126, 4.509, 39.82]], "species": ["N", "N", "N", "N", "N", "N", "N", "N", "N", "N", "N", "Ta", "Ta", "Ta", "Ta", "Ta", "Ta", "Ta", "Ta", "Ta", "N", "N", "N", "N", "N", "N", "N", "N", "N", "N", "N", "Ta", "Ta", "In", "In", "P", "P", "P", "P", "In", "In", "P", "P", "P", "P", "Ga", "Ga", "Ga", "Ga", "In", "In", "In", "In", "P", "P", "P", "P", "Ga", "P", "Ga", "P", "Ga", "P", "Ga", "P", "P", "In", "P", "In", "P", "In", "P", "In", "Ga", "P", "Ga", "P", "Ga", "P", "Ga", "P", "P", "In", "P", "In", "P", "In", "P", "In", "Ga", "P", "Ga", "P", "Ga", "P", "Ga", "P", "P", "In", "P", "In", "P", "In", "P", "In", "Ga", "P", "Ga", "P", "Ga", "P", "Ga", "P", "P", "P", "P", "P", "In", "In", "In", "In", "P", "Ga", "Ga", "Ga", "Ga", "P", "P", "P", "In", "P", "P", "In", "In", "P", "P", "In", "Ta", "Ta", "Ta", "Ta", "N", "N", "N", "N", "N", "N", "N", "N", "N", "N", "N", "Ta", "Ta", "Ta", "Ta", "Ta", "Ta", "Ta", "Ta", "Ta", "Ta", "Ta", "N", "N", "N", "N", "N", "N", "N", "N", "N", "N", "N", "Ta", "Ta", "Ta", "Ta", "Ta", "Ta", "Ta", "Ta", "Ta", "Ta", "Ta", "N", "N", "N", "N", "N", "N", "N", "N", "N", "N", "N", "Ta", "Ta", "Ta", "Ta", "Ta", "Ta", "Ta", "Ta", "Ta", "Ta", "Ta"], "cartesian_positions_angstrom": [[1.893, 4.65, -17.086], [3.277, 10.79, -17.119], [6.828, 3.481, -17.145], [0.222, 9.685, -17.151], [1.069, 1.466, -17.153], [5.349, 8.74, -17.122], [7.644, 6.553, -16.933], [4.093, 2.597, -17.014], [2.474, 7.653, -17.144], [4.663, 5.597, -17.136], [6.239, 0.487, -16.953], [7.483, 1.885, -15.798], [5.238, 3.867, -15.643], [0.693, 8.024, -15.853], [2.27, 2.844, -15.873], [3.772, 9.227, -15.706], [2.978, 5.999, -15.6], [4.388, 0.816, -15.752], [5.979, 7.057, -15.768], [6.857, 10.277, -15.616], [4.971, 10.463, -14.839], [3.476, 4.264, -14.854], [4.149, 7.414, -14.87], [0.569, 3.238, -14.741], [1.973, 9.428, -14.795], [6.329, 5.31, -14.679], [7.958, 11.585, -14.67], [6.938, 8.445, -14.634], [1.325, 6.398, -14.577], [2.748, 1.15, -14.597], [5.711, 2.239, -14.595], [0.106, 4.964, -14.072], [1.686, 11.075, -13.904], [6.111, 8.864, -12.442], [5.778, 2.76, -12.314], [3.916, 10.261, -12.092], [4.033, 4.59, -12.053], [0.248, 10.194, -11.899], [7.886, 4.252, -11.737], [2.13, 3.124, -11.624], [2.169, 8.629, -11.522], [5.994, 7.159, -10.244], [5.987, 1.28, -10.175], [2.032, 1.275, -9.969], [2.032, 6.82, -9.906], [4.142, 5.615, -9.965], [4.026, 11.357, -9.988], [7.885, 5.77, -9.901], [8.003, 11.447, -9.928], [6.012, 2.784, -8.072], [6.0, 8.532, -8.069], [1.994, 8.566, -7.983], [2.017, 2.892, -7.972], [4.011, 10.097, -7.99], [7.971, 4.398, -7.976], [7.988, 10.112, -7.981], [4.062, 4.386, -7.96], [8.004, 0.0, -6.003], [6.003, 7.021, -6.003], [8.004, 5.714, -6.003], [6.003, 1.308, -6.003], [4.002, 0.0, -6.003], [2.001, 7.021, -6.003], [4.002, 5.714, -6.003], [2.001, 1.308, -6.003], [8.004, 10.119, -4.002], [6.003, 8.57, -4.002], [8.004, 4.406, -4.002], [6.003, 2.857, -4.002], [4.002, 10.119, -4.002], [2.001, 8.57, -4.002], [4.002, 4.406, -4.002], [2.001, 2.857, -4.002], [8.004, 0.0, -2.001], [6.003, 7.021, -2.001], [8.004, 5.714, -2.001], [6.003, 1.308, -2.001], [4.002, 0.0, -2.001], [2.001, 7.021, -2.001], [4.002, 5.714, -2.001], [2.001, 1.308, -2.001], [8.004, 10.119, 0.0], [6.003, 8.57, 0.0], [8.004, 4.406, 0.0], [6.003, 2.857, 0.0], [4.002, 10.119, 0.0], [2.001, 8.57, 0.0], [4.002, 4.406, 0.0], [2.001, 2.857, 0.0], [8.004, 0.0, 2.001], [6.003, 7.021, 2.001], [8.004, 5.714, 2.001], [6.003, 1.308, 2.001], [4.002, 0.0, 2.001], [2.001, 7.021, 2.001], [4.002, 5.714, 2.001], [2.001, 1.308, 2.001], [8.004, 10.119, 4.002], [6.003, 8.57, 4.002], [8.004, 4.406, 4.002], [6.003, 2.857, 4.002], [4.002, 10.119, 4.002], [2.001, 8.57, 4.002], [4.002, 4.406, 4.002], [2.001, 2.857, 4.002], [8.004, 0.0, 6.003], [6.003, 7.021, 6.003], [8.004, 5.714, 6.003], [6.003, 1.308, 6.003], [4.002, 0.0, 6.003], [2.001, 7.021, 6.003], [4.002, 5.714, 6.003], [2.001, 1.308, 6.003], [3.974, 10.102, 7.963], [0.032, 10.083, 7.976], [3.969, 4.426, 8.016], [0.013, 4.424, 8.031], [5.99, 8.61, 7.96], [5.99, 2.903, 7.98], [1.994, 2.838, 8.03], [2.015, 8.5, 8.054], [5.982, 1.262, 9.89], [7.928, 11.354, 9.971], [7.936, 5.831, 9.962], [4.066, 5.745, 10.005], [4.06, 11.263, 10.027], [5.973, 7.131, 9.972], [2.02, 1.198, 9.997], [2.001, 7.047, 10.203], [1.959, 9.085, 11.831], [4.394, 4.343, 12.0], [7.719, 10.192, 12.065], [2.072, 2.586, 12.062], [6.262, 2.413, 12.09], [4.107, 10.243, 12.145], [7.638, 4.88, 12.128], [5.786, 8.236, 12.32], [6.004, 5.577, 13.959], [0.158, 3.429, 14.031], [3.089, 4.361, 14.137], [7.37, 0.261, 14.17], [0.597, 1.633, 15.035], [4.208, 5.898, 15.02], [6.398, 3.777, 15.068], [7.126, 6.904, 15.127], [1.389, 4.833, 15.191], [3.583, 2.77, 15.188], [7.902, 10.038, 15.244], [5.741, 0.652, 15.25], [2.015, 7.94, 15.315], [4.951, 9.017, 15.433], [2.824, 11.067, 15.43], [0.194, 8.244, 16.177], [3.142, 9.241, 16.158], [3.985, 1.062, 16.191], [2.622, 6.214, 16.382], [6.136, 10.286, 16.46], [5.328, 7.174, 16.288], [1.708, 2.924, 16.34], [7.65, 5.137, 16.309], [1.081, 11.51, 16.387], [4.836, 4.168, 16.421], [6.913, 2.162, 16.444], [1.623, 9.769, 17.708], [6.597, 8.48, 17.606], [3.732, 7.765, 17.69], [2.347, 1.424, 17.795], [7.353, 0.336, 17.665], [4.533, 10.854, 17.812], [2.956, 4.341, 17.574], [0.206, 3.581, 17.773], [5.102, 2.318, 17.644], [0.812, 6.491, 17.587], [6.03, 5.636, 17.735], [0.457, 1.734, 18.917], [5.796, 0.787, 19.056], [2.824, 11.129, 19.078], [1.442, 4.935, 19.05], [6.338, 3.754, 18.863], [3.562, 2.918, 19.047], [1.959, 7.884, 18.878], [7.228, 7.029, 19.034], [4.124, 5.878, 18.817], [7.736, 9.964, 18.89], [5.087, 9.056, 18.991], [0.991, 11.36, 20.09], [6.104, 10.451, 20.314], [3.23, 9.301, 20.09], [1.763, 3.036, 20.185], [6.94, 2.318, 20.361], [3.998, 1.125, 20.23], [2.619, 6.4, 20.315], [7.543, 5.162, 20.091], [4.804, 4.378, 20.269], [0.476, 8.454, 20.302], [5.339, 7.202, 20.138], [0.209, 3.713, 21.524], [5.107, 2.531, 21.462], [2.194, 1.287, 21.479], [0.78, 6.576, 21.451], [6.002, 5.675, 21.611], [2.971, 4.536, 21.473], [1.65, 9.857, 21.568], [6.622, 8.629, 21.394], [3.786, 7.817, 21.56], [7.369, 0.43, 21.387], [4.302, 10.75, 21.528]]}, "structure_relaxed_in_r2scan": {"lattice_angstrom": [[8.004, 0.0, 0.0], [0.0, 11.427, 0.0], [3.361, 4.633, 39.791]], "species": ["N", "N", "N", "N", "N", "N", "N", "N", "N", "N", "N", "Ta", "Ta", "Ta", "Ta", "Ta", "Ta", "Ta", "Ta", "Ta", "N", "N", "N", "N", "N", "N", "N", "N", "N", "N", "N", "Ta", "Ta", "In", "In", "P", "P", "P", "P", "In", "In", "P", "P", "P", "P", "Ga", "Ga", "Ga", "Ga", "In", "In", "In", "In", "P", "P", "P", "P", "Ga", "P", "Ga", "P", "Ga", "P", "Ga", "P", "P", "In", "P", "In", "P", "In", "P", "In", "Ga", "P", "Ga", "P", "Ga", "P", "Ga", "P", "P", "In", "P", "In", "P", "In", "P", "In", "Ga", "P", "Ga", "P", "Ga", "P", "Ga", "P", "P", "In", "P", "In", "P", "In", "P", "In", "Ga", "P", "Ga", "P", "Ga", "P", "Ga", "P", "P", "P", "P", "P", "In", "In", "In", "In", "P", "Ga", "Ga", "Ga", "Ga", "P", "P", "P", "In", "P", "P", "In", "In", "P", "P", "In", "Ta", "Ta", "Ta", "Ta", "N", "N", "N", "N", "N", "N", "N", "N", "N", "N", "N", "Ta", "Ta", "Ta", "Ta", "Ta", "Ta", "Ta", "Ta", "Ta", "Ta", "Ta", "N", "N", "N", "N", "N", "N", "N", "N", "N", "N", "N", "Ta", "Ta", "Ta", "Ta", "Ta", "Ta", "Ta", "Ta", "Ta", "Ta", "Ta", "N", "N", "N", "N", "N", "N", "N", "N", "N", "N", "N", "Ta", "Ta", "Ta", "Ta", "Ta", "Ta", "Ta", "Ta", "Ta", "Ta", "Ta"], "cartesian_positions_angstrom": [[1.761, 4.638, -17.003], [3.181, 10.836, -17.056], [6.715, 3.445, -17.079], [0.212, 9.679, -17.112], [0.936, 1.474, -17.09], [5.231, 8.852, -17.04], [7.611, 6.586, -16.87], [4.033, 2.649, -16.926], [2.366, 7.597, -17.088], [4.558, 5.582, -17.075], [6.063, 0.611, -16.868], [7.409, 1.808, -15.718], [5.177, 3.926, -15.545], [0.585, 8.083, -15.777], [2.168, 2.916, -15.88], [3.668, 9.262, -15.663], [2.907, 6.064, -15.532], [4.218, 0.841, -15.659], [5.85, 7.096, -15.864], [6.603, 10.224, -15.82], [4.832, 10.507, -14.766], [3.388, 4.301, -14.812], [4.063, 7.439, -14.805], [0.453, 3.249, -14.736], [1.872, 9.446, -14.753], [6.258, 5.348, -14.651], [7.816, 11.517, -14.7], [6.915, 8.441, -14.64], [1.259, 6.464, -14.521], [2.622, 1.218, -14.534], [5.62, 2.254, -14.534], [0.038, 4.998, -14.091], [1.501, 11.114, -13.921], [6.071, 8.886, -12.531], [5.726, 2.754, -12.281], [3.912, 10.268, -12.061], [4.01, 4.599, -12.064], [0.199, 10.196, -11.89], [7.852, 4.24, -11.768], [2.109, 3.116, -11.655], [2.144, 8.636, -11.568], [5.982, 7.174, -10.268], [5.974, 1.273, -10.148], [2.034, 1.27, -9.973], [2.014, 6.83, -9.934], [4.133, 5.625, -9.983], [4.023, 11.33, -9.966], [7.864, 5.766, -9.944], [8.002, 11.456, -9.926], [6.002, 2.798, -8.073], [5.999, 8.523, -8.088], [1.986, 8.553, -8.008], [2.011, 2.895, -7.991], [4.004, 10.083, -7.964], [7.967, 4.406, -7.99], [7.987, 10.109, -7.979], [4.049, 4.4, -7.96], [8.004, 0.0, -6.003], [6.003, 7.021, -6.003], [8.004, 5.714, -6.003], [6.003, 1.308, -6.003], [4.002, 0.0, -6.003], [2.001, 7.021, -6.003], [4.002, 5.714, -6.003], [2.001, 1.308, -6.003], [8.004, 10.119, -4.002], [6.003, 8.57, -4.002], [8.004, 4.406, -4.002], [6.003, 2.857, -4.002], [4.002, 10.119, -4.002], [2.001, 8.57, -4.002], [4.002, 4.406, -4.002], [2.001, 2.857, -4.002], [8.004, 0.0, -2.001], [6.003, 7.021, -2.001], [8.004, 5.714, -2.001], [6.003, 1.308, -2.001], [4.002, 0.0, -2.001], [2.001, 7.021, -2.001], [4.002, 5.714, -2.001], [2.001, 1.308, -2.001], [8.004, 10.119, 0.0], [6.003, 8.57, 0.0], [8.004, 4.406, 0.0], [6.003, 2.857, 0.0], [4.002, 10.119, 0.0], [2.001, 8.57, 0.0], [4.002, 4.406, 0.0], [2.001, 2.857, 0.0], [8.004, 0.0, 2.001], [6.003, 7.021, 2.001], [8.004, 5.714, 2.001], [6.003, 1.308, 2.001], [4.002, 0.0, 2.001], [2.001, 7.021, 2.001], [4.002, 5.714, 2.001], [2.001, 1.308, 2.001], [8.004, 10.119, 4.002], [6.003, 8.57, 4.002], [8.004, 4.406, 4.002], [6.003, 2.857, 4.002], [4.002, 10.119, 4.002], [2.001, 8.57, 4.002], [4.002, 4.406, 4.002], [2.001, 2.857, 4.002], [8.004, 0.0, 6.003], [6.003, 7.021, 6.003], [8.004, 5.714, 6.003], [6.003, 1.308, 6.003], [4.002, 0.0, 6.003], [2.001, 7.021, 6.003], [4.002, 5.714, 6.003], [2.001, 1.308, 6.003], [3.976, 10.112, 7.968], [0.027, 10.082, 7.979], [3.97, 4.418, 8.012], [0.016, 4.425, 8.028], [5.983, 8.61, 7.966], [5.994, 2.9, 7.995], [1.996, 2.834, 8.03], [2.021, 8.51, 8.061], [5.986, 1.258, 9.907], [7.927, 11.339, 9.996], [7.94, 5.864, 9.939], [4.065, 5.74, 10.002], [4.056, 11.272, 10.051], [5.968, 7.137, 9.972], [2.011, 1.198, 9.992], [2.011, 7.063, 10.203], [1.975, 9.075, 11.893], [4.366, 4.323, 11.989], [7.714, 10.174, 12.087], [2.037, 2.652, 12.002], [6.259, 2.385, 12.127], [4.138, 10.243, 12.163], [7.68, 4.88, 12.105], [5.758, 8.179, 12.361], [6.005, 5.594, 13.974], [0.191, 3.494, 13.988], [3.13, 4.356, 14.147], [7.435, 0.327, 14.166], [0.664, 1.662, 15.012], [4.218, 5.961, 14.968], [6.437, 3.753, 15.137], [7.11, 6.942, 15.041], [1.453, 4.828, 15.198], [3.61, 2.776, 15.201], [7.984, 10.11, 15.253], [5.809, 0.731, 15.254], [2.04, 8.011, 15.323], [4.996, 9.089, 15.453], [2.908, 11.114, 15.487], [0.158, 8.226, 16.044], [3.166, 9.263, 16.212], [4.056, 1.112, 16.218], [2.698, 6.259, 16.413], [6.17, 10.335, 16.409], [5.31, 7.19, 16.3], [1.735, 2.93, 16.374], [7.717, 5.189, 16.219], [1.154, 11.559, 16.406], [4.836, 4.22, 16.375], [7.004, 2.153, 16.459], [1.723, 9.85, 17.741], [6.69, 8.525, 17.555], [3.812, 7.856, 17.722], [2.429, 1.455, 17.812], [7.444, 0.313, 17.696], [4.628, 10.96, 17.824], [3.001, 4.372, 17.578], [0.227, 3.699, 17.784], [5.192, 2.41, 17.601], [0.869, 6.646, 17.496], [6.088, 5.68, 17.687], [0.546, 1.848, 18.924], [5.903, 0.936, 19.07], [2.909, 11.205, 19.117], [1.496, 5.039, 19.004], [6.34, 3.866, 18.904], [3.745, 2.993, 19.076], [1.997, 7.94, 18.89], [7.382, 7.08, 19.023], [4.177, 5.994, 18.822], [7.847, 9.968, 18.918], [5.224, 9.208, 18.979], [1.071, 11.413, 20.112], [6.274, 10.611, 20.326], [3.326, 9.416, 20.077], [1.895, 3.176, 20.133], [7.115, 2.466, 20.366], [4.084, 1.185, 20.263], [2.706, 6.487, 20.372], [7.603, 5.263, 20.106], [4.844, 4.52, 20.328], [0.594, 8.563, 20.367], [5.462, 7.317, 20.086], [0.383, 3.881, 21.54], [5.263, 2.635, 21.394], [2.265, 1.436, 21.488], [0.863, 6.708, 21.467], [6.088, 5.838, 21.667], [3.048, 4.627, 21.579], [1.822, 9.968, 21.633], [6.748, 8.766, 21.438], [3.891, 7.949, 21.511], [7.54, 0.588, 21.453], [4.451, 10.802, 21.551]]}}, {"contact_face": "(100)", "contact_strains_percent": [1.8, -3.1], "area_angstrom2": 114.3, "formula": "Ga30In36N71P65Ta68", "electron_barrier_eV": 0.77, "hole_barrier_eV": 0.96, "interface_energy_J_per_m2": 1.01, "k_mesh": [4, 2, 1], "largest_force_eV_per_angstrom": 0.119, "relaxation_settled": true, "thickest_mixed_layer_angstrom": 0.2, "contact_atoms": 139, "contact_atoms_over_3.6_angstrom_from_the_semiconductors": 95, "structure_from_the_learned_potential": {"lattice_angstrom": [[-8.004, 5.714, 0.0], [-4.002, -11.427, 0.0], [-1.804, 3.427, 40.726]], "species": ["N", "N", "N", "N", "N", "N", "N", "N", "N", "N", "N", "Ta", "Ta", "N", "Ta", "Ta", "Ta", "Ta", "Ta", "Ta", "Ta", "Ta", "Ta", "Ta", "Ta", "Ta", "N", "Ta", "N", "N", "Ta", "N", "N", "N", "N", "N", "Ta", "Ta", "N", "N", "N", "N", "Ta", "Ta", "Ta", "Ta", "In", "P", "P", "In", "In", "In", "P", "P", "In", "P", "P", "P", "Ga", "P", "Ga", "P", "Ga", "Ga", "P", "Ga", "In", "In", "In", "In", "In", "P", "P", "P", "P", "P", "Ga", "P", "Ga", "P", "Ga", "P", "Ga", "P", "Ga", "P", "P", "In", "P", "In", "P", "In", "P", "In", "P", "In", "Ga", "P", "Ga", "P", "Ga", "P", "Ga", "P", "Ga", "P", "P", "In", "P", "In", "P", "In", "P", "In", "P", "In", "Ga", "P", "Ga", "P", "Ga", "P", "Ga", "P", "Ga", "P", "P", "In", "P", "In", "P", "In", "P", "In", "P", "In", "Ga", "P", "Ga", "P", "Ga", "P", "Ga", "P", "Ga", "P", "P", "P", "P", "P", "P", "In", "In", "In", "In", "In", "Ga", "Ga", "Ga", "P", "P", "Ga", "P", "P", "Ga", "P", "P", "P", "In", "In", "In", "In", "P", "In", "P", "In", "Ta", "Ta", "Ta", "P", "N", "N", "N", "Ta", "N", "Ta", "N", "N", "Ta", "N", "N", "N", "Ta", "Ta", "N", "N", "Ta", "Ta", "Ta", "Ta", "Ta", "Ta", "Ta", "Ta", "Ta", "Ta", "Ta", "Ta", "Ta", "N", "Ta", "N", "N", "N", "N", "N", "N", "N", "N", "N", "N", "N", "N", "N", "N", "N", "N", "N", "N", "N", "N", "N", "N", "N", "Ta", "Ta", "Ta", "Ta", "Ta", "Ta", "Ta", "Ta", "Ta", "Ta", "Ta", "Ta", "N", "N", "N", "N", "N", "N", "N", "N", "N", "N", "N", "N", "Ta", "Ta", "Ta", "Ta", "Ta", "Ta", "Ta", "Ta", "Ta", "Ta", "Ta", "Ta"], "cartesian_positions_angstrom": [[-5.01, 1.542, -17.133], [-8.107, -7.029, -17.176], [-6.158, -1.316, -17.142], [-2.196, 0.504, -16.989], [-4.945, -7.959, -17.085], [-4.111, -5.123, -17.102], [-9.04, -0.375, -17.045], [-3.024, -2.309, -17.01], [-8.156, 2.46, -17.044], [-7.049, -4.203, -17.113], [-10.113, -3.246, -17.035], [-5.082, -3.202, -16.899], [-6.107, -6.14, -16.941], [-10.979, -6.051, -16.961], [-4.202, -0.466, -16.893], [-6.989, -8.865, -17.029], [-1.002, -1.332, -16.894], [-7.092, 0.634, -16.837], [-8.132, -2.318, -16.85], [-6.184, 3.392, -16.872], [-2.996, -7.031, -16.812], [-4.147, -9.971, -16.885], [-9.007, -5.07, -16.79], [-2.121, -4.264, -16.719], [-2.234, 0.64, -14.925], [-5.168, -8.182, -14.881], [-3.27, -6.992, -14.849], [-5.235, 1.501, -14.872], [-8.79, -5.264, -14.839], [-5.868, 3.672, -14.881], [-6.918, -4.079, -14.851], [-1.288, -1.347, -14.765], [-3.284, 2.573, -14.912], [-5.002, -3.244, -14.73], [-6.022, -6.136, -14.799], [-7.835, -2.259, -14.75], [-3.227, -2.192, -14.74], [-8.795, -0.447, -14.739], [-7.023, 0.495, -14.683], [-4.225, -0.333, -14.693], [-2.388, -4.436, -14.71], [-4.19, -10.048, -14.72], [-7.485, 5.178, -14.7], [-8.027, -6.994, -14.204], [-4.105, -5.36, -14.069], [-6.025, -1.322, -13.914], [-5.917, 2.487, -12.228], [-7.958, -0.958, -12.176], [-7.76, 4.382, -12.144], [-1.94, -2.674, -12.064], [-5.822, -8.593, -12.086], [-6.127, -3.661, -12.06], [-4.358, -1.652, -11.967], [-4.022, -6.634, -11.913], [-9.964, -2.459, -11.842], [-7.984, -7.1, -11.822], [-1.987, 1.202, -10.128], [-9.999, -4.36, -10.114], [-7.941, 5.653, -10.13], [-1.977, -4.288, -10.052], [-4.048, -0.109, -10.062], [-5.961, 1.281, -10.004], [-7.992, 0.094, -10.027], [-8.053, -5.747, -9.874], [-6.071, -4.473, -9.75], [-3.974, -5.605, -9.81], [-6.01, -8.647, -8.076], [-6.02, 2.83, -8.003], [-9.991, -2.876, -8.006], [-1.953, -2.821, -7.982], [-6.027, -2.75, -7.924], [-7.963, 4.444, -8.046], [-8.047, -1.255, -8.043], [-3.971, -1.304, -8.0], [-4.0, -7.066, -7.968], [-8.02, -7.087, -7.951], [-8.004, -5.714, -6.003], [-6.003, 1.308, -6.003], [-8.004, 0.0, -6.003], [-10.005, -4.406, -6.003], [-4.002, -5.714, -6.003], [-2.001, 1.308, -6.003], [-4.002, 0.0, -6.003], [-6.003, -4.406, -6.003], [0.0, 0.0, -6.003], [-2.001, -4.406, -6.003], [-8.004, -7.021, -4.002], [-6.003, 2.857, -4.002], [-8.004, -1.308, -4.002], [-10.005, -2.857, -4.002], [-4.002, -7.021, -4.002], [-6.003, -8.57, -4.002], [-4.002, -1.308, -4.002], [-6.003, -2.857, -4.002], [-8.004, 4.406, -4.002], [-2.001, -2.857, -4.002], [-8.004, -5.714, -2.001], [-6.003, 1.308, -2.001], [-8.004, 0.0, -2.001], [-10.005, -4.406, -2.001], [-4.002, -5.714, -2.001], [-2.001, 1.308, -2.001], [-4.002, 0.0, -2.001], [-6.003, -4.406, -2.001], [0.0, 0.0, -2.001], [-2.001, -4.406, -2.001], [-8.004, -7.021, 0.0], [-6.003, 2.857, 0.0], [-8.004, -1.308, 0.0], [-10.005, -2.857, 0.0], [-4.002, -7.021, 0.0], [-6.003, -8.57, 0.0], [-4.002, -1.308, 0.0], [-6.003, -2.857, 0.0], [-8.004, 4.406, 0.0], [-2.001, -2.857, 0.0], [-8.004, -5.714, 2.001], [-6.003, 1.308, 2.001], [-8.004, 0.0, 2.001], [-10.005, -4.406, 2.001], [-4.002, -5.714, 2.001], [-2.001, 1.308, 2.001], [-4.002, 0.0, 2.001], [-6.003, -4.406, 2.001], [0.0, 0.0, 2.001], [-2.001, -4.406, 2.001], [-8.004, -7.021, 4.002], [-6.003, 2.857, 4.002], [-8.004, -1.308, 4.002], [-10.005, -2.857, 4.002], [-4.002, -7.021, 4.002], [-6.003, -8.57, 4.002], [-4.002, -1.308, 4.002], [-6.003, -2.857, 4.002], [-8.004, 4.406, 4.002], [-2.001, -2.857, 4.002], [-8.004, -5.714, 6.003], [-6.003, 1.308, 6.003], [-8.004, 0.0, 6.003], [-10.005, -4.406, 6.003], [-4.002, -5.714, 6.003], [-2.001, 1.308, 6.003], [-4.002, 0.0, 6.003], [-6.003, -4.406, 6.003], [0.0, 0.0, 6.003], [-2.001, -4.406, 6.003], [-7.987, -1.329, 7.966], [-4.003, -1.327, 7.968], [-3.99, -7.078, 7.986], [-8.025, 4.414, 8.007], [-8.017, -6.976, 8.03], [-5.992, 2.914, 7.956], [-6.029, -8.541, 7.984], [-5.982, -2.866, 7.999], [-2.014, -2.891, 8.042], [-10.001, -2.893, 8.063], [-7.94, 0.053, 9.866], [-4.048, 0.002, 9.908], [-8.028, 5.759, 9.982], [-5.942, -4.525, 9.897], [-2.065, 1.283, 9.954], [-8.05, -5.61, 9.996], [-2.041, -4.563, 9.971], [-5.948, 1.44, 9.992], [-4.023, -5.956, 10.083], [-10.055, -4.318, 10.187], [-4.11, -1.41, 11.849], [-8.177, 4.288, 11.847], [-2.117, -3.309, 12.147], [-5.876, 2.933, 12.124], [-6.236, -8.983, 12.168], [-7.133, -0.894, 12.166], [-4.276, -7.221, 12.167], [-5.877, -3.648, 12.226], [-8.036, -6.347, 12.28], [-9.065, -3.42, 12.536], [-6.031, -6.51, 13.946], [-8.556, 4.248, 14.216], [-3.917, -0.844, 14.187], [-8.934, -0.814, 14.208], [-4.791, 0.984, 14.716], [-9.965, -3.739, 14.693], [-2.001, -0.062, 14.767], [-3.206, -7.393, 14.726], [-7.979, 2.292, 14.758], [-8.847, -5.599, 14.795], [-6.811, 4.871, 14.838], [-4.073, -5.534, 14.755], [-1.905, -4.358, 14.891], [-6.93, -4.795, 14.874], [-5.171, -8.171, 14.928], [-7.881, -7.512, 14.973], [-2.93, 1.986, 14.949], [-6.795, 0.248, 14.889], [-5.645, -1.631, 14.989], [-3.137, -2.579, 14.981], [-5.101, -3.766, 14.962], [-5.875, 2.879, 14.981], [-9.99, -3.624, 16.672], [-8.948, -0.754, 16.774], [-1.952, 0.174, 16.877], [-8.019, 2.011, 16.903], [-6.87, 5.006, 16.996], [-4.842, 1.159, 16.982], [-4.885, -8.388, 16.924], [-6.033, -1.806, 16.963], [-6.872, -4.528, 16.953], [-3.987, -5.571, 16.927], [-8.031, -7.469, 17.114], [-2.017, -4.613, 17.131], [-2.861, -2.606, 17.008], [-3.932, -10.284, 17.121], [-8.869, -5.46, 16.982], [-2.888, -7.432, 17.069], [-7.993, -2.668, 17.09], [-0.888, -1.713, 17.149], [-2.884, 2.133, 17.218], [-6.903, 0.154, 17.125], [-4.843, -3.597, 17.182], [-5.982, -6.496, 17.267], [-3.909, -0.746, 17.239], [-6.072, 2.999, 17.151], [-7.095, -4.624, 19.183], [-3.868, -5.548, 19.15], [-8.984, -0.768, 19.034], [-7.838, -7.461, 19.388], [-4.974, -8.374, 19.204], [-9.846, -3.637, 19.085], [-5.0, 1.134, 19.174], [-1.812, 0.181, 19.127], [-7.107, 4.922, 19.157], [-5.844, -1.703, 19.151], [-3.046, -2.703, 19.214], [-7.899, 2.065, 19.111], [-2.932, 1.993, 19.441], [-3.862, -10.222, 19.387], [-9.061, -5.634, 19.204], [-3.853, -0.709, 19.425], [-1.003, -1.792, 19.399], [-5.905, 3.107, 19.334], [-5.028, -3.701, 19.41], [-1.908, -4.55, 19.398], [-6.985, 0.128, 19.4], [-5.882, -6.419, 19.439], [-2.917, -7.493, 19.387], [-7.895, -2.626, 19.354], [-5.721, -6.448, 21.676], [-3.018, -7.427, 21.623], [-7.815, -2.659, 21.599], [-3.049, 2.082, 21.644], [-3.818, -10.282, 21.64], [-8.991, -5.496, 21.426], [-3.834, -0.772, 21.716], [-0.964, -1.712, 21.67], [-5.783, 3.072, 21.612], [-4.915, -3.592, 21.64], [-1.798, -4.541, 21.653], [-7.003, 0.173, 21.624], [-1.871, 0.24, 21.413], [-6.969, 4.893, 21.346], [-7.779, -7.305, 21.597], [-2.914, -2.697, 21.4], [-7.85, 2.148, 21.38], [-4.968, 1.055, 21.4], [-3.812, -5.46, 21.422], [-8.973, -0.815, 21.337], [-5.849, -1.658, 21.406], [-4.988, -8.46, 21.438], [-9.869, -3.51, 21.372], [-6.894, -4.622, 21.41]]}, "structure_relaxed_in_r2scan": {"lattice_angstrom": [[-8.004, 5.714, 0.0], [-4.002, -11.427, 0.0], [-1.94, 3.279, 40.757]], "species": ["N", "N", "N", "N", "N", "N", "N", "N", "N", "N", "N", "Ta", "Ta", "N", "Ta", "Ta", "Ta", "Ta", "Ta", "Ta", "Ta", "Ta", "Ta", "Ta", "Ta", "Ta", "N", "Ta", "N", "N", "Ta", "N", "N", "N", "N", "N", "Ta", "Ta", "N", "N", "N", "N", "Ta", "Ta", "Ta", "Ta", "In", "P", "P", "In", "In", "In", "P", "P", "In", "P", "P", "P", "Ga", "P", "Ga", "P", "Ga", "Ga", "P", "Ga", "In", "In", "In", "In", "In", "P", "P", "P", "P", "P", "Ga", "P", "Ga", "P", "Ga", "P", "Ga", "P", "Ga", "P", "P", "In", "P", "In", "P", "In", "P", "In", "P", "In", "Ga", "P", "Ga", "P", "Ga", "P", "Ga", "P", "Ga", "P", "P", "In", "P", "In", "P", "In", "P", "In", "P", "In", "Ga", "P", "Ga", "P", "Ga", "P", "Ga", "P", "Ga", "P", "P", "In", "P", "In", "P", "In", "P", "In", "P", "In", "Ga", "P", "Ga", "P", "Ga", "P", "Ga", "P", "Ga", "P", "P", "P", "P", "P", "P", "In", "In", "In", "In", "In", "Ga", "Ga", "Ga", "P", "P", "Ga", "P", "P", "Ga", "P", "P", "P", "In", "In", "In", "In", "P", "In", "P", "In", "Ta", "Ta", "Ta", "P", "N", "N", "N", "Ta", "N", "Ta", "N", "N", "Ta", "N", "N", "N", "Ta", "Ta", "N", "N", "Ta", "Ta", "Ta", "Ta", "Ta", "Ta", "Ta", "Ta", "Ta", "Ta", "Ta", "Ta", "Ta", "N", "Ta", "N", "N", "N", "N", "N", "N", "N", "N", "N", "N", "N", "N", "N", "N", "N", "N", "N", "N", "N", "N", "N", "N", "N", "Ta", "Ta", "Ta", "Ta", "Ta", "Ta", "Ta", "Ta", "Ta", "Ta", "Ta", "Ta", "N", "N", "N", "N", "N", "N", "N", "N", "N", "N", "N", "N", "Ta", "Ta", "Ta", "Ta", "Ta", "Ta", "Ta", "Ta", "Ta", "Ta", "Ta", "Ta"], "cartesian_positions_angstrom": [[-5.112, 1.562, -17.108], [-8.195, -6.948, -17.094], [-6.241, -1.278, -17.1], [-2.308, 0.584, -16.921], [-4.955, -7.942, -17.102], [-4.107, -5.1, -17.015], [-9.129, -0.287, -17.051], [-3.031, -2.276, -16.995], [-8.191, 2.5, -17.038], [-7.136, -4.146, -17.097], [-10.14, -3.25, -17.026], [-5.106, -3.148, -16.923], [-6.154, -6.151, -16.958], [-11.005, -5.986, -17.017], [-4.269, -0.471, -16.931], [-7.058, -8.736, -16.992], [-1.003, -1.29, -16.852], [-7.196, 0.659, -16.818], [-8.213, -2.211, -16.829], [-6.27, 3.438, -16.828], [-2.992, -7.041, -16.778], [-4.216, -9.965, -16.905], [-9.047, -5.04, -16.758], [-2.188, -4.2, -16.655], [-2.252, 0.732, -14.857], [-5.248, -8.151, -14.895], [-3.301, -6.93, -14.829], [-5.366, 1.587, -14.827], [-8.843, -5.232, -14.817], [-5.938, 3.687, -14.809], [-6.911, -4.03, -14.836], [-1.358, -1.283, -14.724], [-3.367, 2.611, -14.908], [-5.045, -3.164, -14.774], [-6.068, -6.073, -14.831], [-7.812, -2.19, -14.794], [-3.269, -2.099, -14.795], [-8.909, -0.393, -14.733], [-7.064, 0.495, -14.695], [-4.345, -0.27, -14.787], [-2.41, -4.297, -14.626], [-4.199, -10.007, -14.748], [-7.499, 5.216, -14.692], [-8.075, -6.962, -14.18], [-4.15, -5.271, -14.071], [-6.114, -1.283, -13.879], [-5.893, 2.462, -12.148], [-7.981, -0.964, -12.192], [-7.784, 4.36, -12.147], [-1.917, -2.716, -11.971], [-5.863, -8.671, -12.129], [-6.021, -3.707, -12.082], [-4.295, -1.632, -12.033], [-4.085, -6.536, -11.984], [-10.071, -2.581, -12.254], [-8.0, -7.066, -11.811], [-1.979, 1.214, -10.102], [-10.0, -4.327, -10.172], [-7.912, 5.668, -10.121], [-1.997, -4.341, -10.015], [-4.032, -0.104, -10.065], [-5.974, 1.25, -9.946], [-8.002, 0.04, -10.042], [-8.099, -5.701, -9.851], [-6.096, -4.459, -9.753], [-4.026, -5.616, -9.833], [-6.009, -8.636, -8.072], [-6.022, 2.843, -7.993], [-10.0, -2.902, -8.057], [-1.957, -2.826, -7.986], [-6.037, -2.749, -7.93], [-7.975, 4.444, -8.039], [-8.058, -1.267, -8.027], [-3.975, -1.306, -8.001], [-3.998, -7.068, -7.972], [-8.019, -7.081, -7.945], [-8.004, -5.714, -6.003], [-6.003, 1.308, -6.003], [-8.004, 0.0, -6.003], [-10.005, -4.406, -6.003], [-4.002, -5.714, -6.003], [-2.001, 1.308, -6.003], [-4.002, 0.0, -6.003], [-6.003, -4.406, -6.003], [0.0, 0.0, -6.003], [-2.001, -4.406, -6.003], [-8.004, -7.021, -4.002], [-6.003, 2.857, -4.002], [-8.004, -1.308, -4.002], [-10.005, -2.857, -4.002], [-4.002, -7.021, -4.002], [-6.003, -8.57, -4.002], [-4.002, -1.308, -4.002], [-6.003, -2.857, -4.002], [-8.004, 4.406, -4.002], [-2.001, -2.857, -4.002], [-8.004, -5.714, -2.001], [-6.003, 1.308, -2.001], [-8.004, 0.0, -2.001], [-10.005, -4.406, -2.001], [-4.002, -5.714, -2.001], [-2.001, 1.308, -2.001], [-4.002, 0.0, -2.001], [-6.003, -4.406, -2.001], [0.0, 0.0, -2.001], [-2.001, -4.406, -2.001], [-8.004, -7.021, 0.0], [-6.003, 2.857, 0.0], [-8.004, -1.308, 0.0], [-10.005, -2.857, 0.0], [-4.002, -7.021, 0.0], [-6.003, -8.57, 0.0], [-4.002, -1.308, 0.0], [-6.003, -2.857, 0.0], [-8.004, 4.406, 0.0], [-2.001, -2.857, 0.0], [-8.004, -5.714, 2.001], [-6.003, 1.308, 2.001], [-8.004, 0.0, 2.001], [-10.005, -4.406, 2.001], [-4.002, -5.714, 2.001], [-2.001, 1.308, 2.001], [-4.002, 0.0, 2.001], [-6.003, -4.406, 2.001], [0.0, 0.0, 2.001], [-2.001, -4.406, 2.001], [-8.004, -7.021, 4.002], [-6.003, 2.857, 4.002], [-8.004, -1.308, 4.002], [-10.005, -2.857, 4.002], [-4.002, -7.021, 4.002], [-6.003, -8.57, 4.002], [-4.002, -1.308, 4.002], [-6.003, -2.857, 4.002], [-8.004, 4.406, 4.002], [-2.001, -2.857, 4.002], [-8.004, -5.714, 6.003], [-6.003, 1.308, 6.003], [-8.004, 0.0, 6.003], [-10.005, -4.406, 6.003], [-4.002, -5.714, 6.003], [-2.001, 1.308, 6.003], [-4.002, 0.0, 6.003], [-6.003, -4.406, 6.003], [0.0, 0.0, 6.003], [-2.001, -4.406, 6.003], [-7.983, -1.318, 7.973], [-3.996, -1.332, 7.961], [-3.993, -7.083, 7.982], [-8.029, 4.408, 8.003], [-8.016, -6.987, 8.02], [-5.998, 2.904, 7.97], [-6.033, -8.552, 7.993], [-5.98, -2.859, 7.999], [-2.014, -2.912, 8.066], [-9.988, -2.878, 8.05], [-7.945, 0.018, 9.927], [-4.064, 0.0, 9.903], [-8.011, 5.775, 9.966], [-5.946, -4.523, 9.897], [-2.071, 1.266, 9.954], [-8.042, -5.637, 10.005], [-2.057, -4.583, 10.001], [-5.966, 1.431, 10.002], [-4.05, -5.988, 10.101], [-10.037, -4.307, 10.152], [-4.145, -1.466, 11.827], [-8.165, 4.343, 11.848], [-2.037, -3.23, 12.11], [-5.877, 2.902, 12.129], [-6.272, -9.038, 12.17], [-7.212, -1.006, 12.22], [-4.352, -7.257, 12.209], [-5.7, -3.774, 12.253], [-8.079, -6.331, 12.312], [-8.939, -3.507, 12.445], [-6.106, -6.597, 14.034], [-8.592, 4.221, 14.214], [-4.015, -0.95, 14.182], [-9.082, -0.816, 14.208], [-4.785, 0.874, 14.808], [-10.126, -3.754, 14.648], [-2.114, -0.187, 14.824], [-3.242, -7.726, 14.791], [-7.988, 2.269, 14.759], [-9.082, -5.504, 14.9], [-6.8, 4.79, 14.742], [-4.275, -5.752, 14.913], [-1.845, -4.248, 14.85], [-7.006, -4.948, 14.938], [-5.236, -8.328, 14.928], [-7.943, -7.552, 14.989], [-2.959, 1.931, 14.95], [-6.794, 0.189, 14.9], [-5.748, -1.713, 15.011], [-3.277, -2.708, 15.0], [-5.219, -3.838, 15.032], [-5.931, 2.777, 14.964], [-10.04, -3.751, 16.796], [-9.096, -0.838, 16.707], [-2.032, 0.119, 16.904], [-8.124, 1.969, 16.908], [-7.049, 4.889, 16.889], [-4.994, 1.065, 16.991], [-4.98, -8.551, 16.948], [-6.133, -1.904, 16.98], [-7.001, -4.621, 16.969], [-4.12, -5.563, 16.929], [-8.011, -7.642, 17.042], [-2.1, -4.744, 17.137], [-3.033, -2.807, 17.036], [-4.04, -10.415, 17.161], [-8.981, -5.673, 17.155], [-3.044, -7.513, 17.058], [-8.124, -2.756, 17.148], [-1.05, -1.812, 17.227], [-2.988, 1.978, 17.275], [-7.053, 0.056, 17.108], [-5.017, -3.656, 17.312], [-6.048, -6.615, 17.239], [-4.038, -0.871, 17.243], [-6.11, 2.988, 17.189], [-6.93, -4.62, 19.24], [-4.1, -5.692, 19.212], [-8.966, -0.858, 19.107], [-8.152, -7.564, 19.388], [-4.932, -8.455, 19.231], [-10.132, -3.756, 19.116], [-4.996, 1.112, 19.243], [-2.088, 0.041, 19.186], [-6.939, 4.906, 19.18], [-6.115, -1.838, 19.242], [-2.932, -2.738, 19.267], [-8.154, 1.952, 19.15], [-2.931, 2.035, 19.522], [-4.107, -10.457, 19.449], [-8.939, -5.536, 19.453], [-4.111, -0.868, 19.449], [-0.943, -1.789, 19.423], [-6.198, 2.934, 19.43], [-4.911, -3.684, 19.516], [-2.084, -4.766, 19.462], [-7.01, 0.151, 19.446], [-6.147, -6.641, 19.42], [-2.929, -7.511, 19.427], [-8.144, -2.817, 19.409], [-5.898, -6.538, 21.621], [-3.18, -7.551, 21.61], [-7.944, -2.731, 21.606], [-3.215, 1.959, 21.701], [-3.992, -10.35, 21.691], [-9.212, -5.674, 21.589], [-3.977, -0.842, 21.767], [-1.153, -1.844, 21.68], [-5.966, 2.965, 21.597], [-5.137, -3.749, 21.719], [-1.998, -4.623, 21.69], [-7.165, 0.01, 21.634], [-2.031, 0.14, 21.473], [-7.185, 4.805, 21.424], [-7.951, -7.453, 21.676], [-3.143, -2.776, 21.425], [-8.004, 2.017, 21.448], [-5.147, 0.932, 21.434], [-3.976, -5.554, 21.449], [-9.162, -0.9, 21.398], [-5.936, -1.776, 21.48], [-5.164, -8.535, 21.46], [-9.988, -3.645, 21.442], [-7.134, -4.777, 21.453]]}}, {"contact_face": "(111)", "contact_strains_percent": [6.1, 3.0], "area_angstrom2": 91.5, "formula": "Ga24In28N60P50Ta50", "electron_barrier_eV": 0.88, "hole_barrier_eV": 0.85, "interface_energy_J_per_m2": 0.87, "rough_electron_barriers_at_the_semiconductors_upper_and_lower_faces_from_the_field_in_its_middle_eV": [0.64, 1.12], "k_mesh": [6, 2, 1], "largest_force_eV_per_angstrom": 0.214, "relaxation_settled": false, "thickest_mixed_layer_angstrom": 0.0, "contact_atoms": 110, "contact_atoms_over_3.6_angstrom_from_the_semiconductors": 91, "structure_from_the_learned_potential": {"lattice_angstrom": [[0.0, 5.714, 0.0], [-16.008, 0.0, 0.0], [4.363, -1.492, 40.914]], "species": ["N", "N", "N", "N", "N", "N", "N", "N", "N", "N", "Ta", "Ta", "Ta", "Ta", "Ta", "Ta", "Ta", "Ta", "N", "N", "N", "N", "N", "N", "N", "N", "N", "N", "Ta", "Ta", "In", "In", "P", "In", "P", "P", "In", "P", "P", "P", "P", "Ga", "Ga", "Ga", "Ga", "In", "In", "In", "In", "P", "P", "P", "P", "Ga", "P", "Ga", "P", "Ga", "P", "Ga", "P", "P", "In", "P", "In", "P", "In", "P", "In", "Ga", "P", "Ga", "P", "Ga", "P", "Ga", "P", "P", "In", "P", "In", "P", "In", "P", "In", "Ga", "P", "Ga", "P", "Ga", "P", "Ga", "P", "P", "In", "P", "In", "P", "In", "P", "In", "Ga", "P", "Ga", "P", "Ga", "P", "Ga", "P", "P", "P", "P", "P", "In", "In", "In", "In", "P", "Ga", "Ga", "Ga", "Ga", "P", "P", "P", "In", "P", "In", "P", "P", "In", "In", "Ta", "Ta", "N", "N", "N", "N", "N", "N", "N", "N", "N", "N", "Ta", "Ta", "Ta", "Ta", "Ta", "Ta", "Ta", "Ta", "N", "N", "N", "N", "N", "N", "N", "N", "N", "N", "Ta", "Ta", "Ta", "Ta", "Ta", "Ta", "Ta", "Ta", "Ta", "Ta", "N", "N", "N", "N", "N", "N", "N", "N", "N", "N", "Ta", "Ta", "Ta", "Ta", "Ta", "Ta", "Ta", "Ta", "Ta", "Ta", "N", "N", "N", "N", "N", "N", "N", "N", "N", "N", "Ta", "Ta", "Ta", "Ta", "Ta", "Ta", "Ta", "Ta", "Ta", "Ta"], "cartesian_positions_angstrom": [[-5.508, 3.774, -16.97], [-8.9, 3.815, -16.947], [-0.806, 0.917, -16.864], [-7.158, 0.938, -16.866], [-2.477, 3.76, -16.957], [-15.057, 3.798, -16.917], [-13.592, 0.835, -16.786], [-3.964, 0.804, -16.785], [-10.338, 0.838, -16.816], [-11.998, 3.83, -16.876], [-8.721, 1.938, -15.723], [-15.21, 1.901, -15.707], [-2.361, 1.938, -15.684], [-10.3, 4.714, -15.441], [-5.599, 1.947, -15.696], [-13.61, 4.693, -15.418], [-3.962, 4.738, -15.379], [-11.974, 1.854, -15.614], [-11.961, 5.67, -14.782], [-3.975, 2.876, -14.72], [-8.781, 5.699, -14.623], [-0.794, 2.859, -14.661], [-15.161, 5.679, -14.607], [-7.167, 2.881, -14.677], [-2.397, 5.672, -14.527], [-5.541, 5.686, -14.559], [-13.592, 2.843, -14.556], [-10.339, 2.859, -14.573], [-7.182, 4.737, -14.094], [-0.745, 4.715, -14.076], [-10.042, 2.991, -12.227], [-13.897, 2.972, -12.213], [-11.977, 4.563, -12.001], [-2.505, 2.805, -11.984], [-7.694, 4.266, -11.75], [-0.208, 4.167, -11.747], [-5.219, 3.542, -11.315], [-9.995, 1.345, -10.19], [-14.012, 1.298, -10.19], [-5.907, 1.384, -10.034], [-2.088, 1.141, -10.044], [-7.97, 5.852, -9.999], [-11.994, 5.662, -9.984], [0.001, 5.708, -9.957], [-4.096, 5.608, -9.82], [-13.994, 2.81, -8.092], [-9.99, 2.846, -8.084], [-1.987, 2.796, -8.055], [-6.055, 2.862, -7.962], [-8.01, 4.468, -8.024], [-15.999, 4.379, -7.99], [-12.003, 4.399, -7.981], [-3.999, 4.326, -7.878], [-12.006, 0.0, -6.003], [-14.007, 1.308, -6.003], [-8.004, 0.0, -6.003], [-10.005, 1.308, -6.003], [-4.002, 0.0, -6.003], [-6.003, 1.308, -6.003], [0.0, 0.0, -6.003], [-2.001, 1.308, -6.003], [-12.006, 4.406, -4.002], [-14.007, 2.857, -4.002], [-8.004, 4.406, -4.002], [-10.005, 2.857, -4.002], [-4.002, 4.406, -4.002], [-6.003, 2.857, -4.002], [0.0, 4.406, -4.002], [-2.001, 2.857, -4.002], [-12.006, 0.0, -2.001], [-14.007, 1.308, -2.001], [-8.004, 0.0, -2.001], [-10.005, 1.308, -2.001], [-4.002, 0.0, -2.001], [-6.003, 1.308, -2.001], [0.0, 0.0, -2.001], [-2.001, 1.308, -2.001], [-12.006, 4.406, 0.0], [-14.007, 2.857, 0.0], [-8.004, 4.406, 0.0], [-10.005, 2.857, 0.0], [-4.002, 4.406, 0.0], [-6.003, 2.857, 0.0], [0.0, 4.406, 0.0], [-2.001, 2.857, 0.0], [-12.006, 0.0, 2.001], [-14.007, 1.308, 2.001], [-8.004, 0.0, 2.001], [-10.005, 1.308, 2.001], [-4.002, 0.0, 2.001], [-6.003, 1.308, 2.001], [0.0, 0.0, 2.001], [-2.001, 1.308, 2.001], [-12.006, 4.406, 4.002], [-14.007, 2.857, 4.002], [-8.004, 4.406, 4.002], [-10.005, 2.857, 4.002], [-4.002, 4.406, 4.002], [-6.003, 2.857, 4.002], [0.0, 4.406, 4.002], [-2.001, 2.857, 4.002], [-12.006, 0.0, 6.003], [-14.007, 1.308, 6.003], [-8.004, 0.0, 6.003], [-10.005, 1.308, 6.003], [-4.002, 0.0, 6.003], [-6.003, 1.308, 6.003], [0.0, 0.0, 6.003], [-2.001, 1.308, 6.003], [-0.053, 4.382, 7.974], [-11.921, 4.346, 7.966], [-8.039, 4.372, 7.967], [-4.012, 4.472, 8.028], [-13.998, 2.916, 7.926], [-6.002, 2.871, 7.992], [-2.054, 2.828, 8.068], [-9.968, 2.71, 8.12], [-13.971, 1.116, 9.766], [-0.034, 5.675, 9.946], [-11.911, 5.621, 9.952], [-4.051, 5.898, 9.974], [-7.999, 5.65, 9.945], [-6.127, 1.39, 10.094], [-1.988, 1.357, 10.221], [-9.958, 1.269, 10.29], [-13.877, 2.834, 11.44], [-4.256, 4.248, 11.62], [-6.802, 3.49, 11.481], [-15.815, 4.439, 11.944], [-12.031, 4.448, 11.992], [-9.669, 3.238, 12.315], [-1.967, 3.066, 12.23], [-14.05, 4.516, 13.924], [-4.372, 4.39, 14.018], [-14.023, 0.664, 14.513], [-6.05, 3.449, 14.444], [-2.683, 3.404, 14.432], [-9.28, 3.44, 14.631], [-4.404, 0.54, 14.544], [-7.656, 0.535, 14.64], [-1.165, 0.57, 14.665], [-10.886, 0.589, 14.7], [-15.505, 3.465, 14.718], [-12.487, 3.472, 14.662], [-9.201, 1.525, 15.646], [-7.566, 4.42, 15.319], [-15.634, 1.622, 15.614], [-1.16, 4.552, 15.554], [-10.86, 4.552, 15.558], [-12.486, 1.68, 15.421], [-5.98, 1.431, 15.613], [-2.834, 1.463, 15.624], [-7.578, 2.558, 16.744], [-9.23, 5.201, 16.856], [-10.923, 2.47, 16.815], [-6.145, 5.304, 16.859], [-1.247, 2.541, 16.768], [-2.724, 5.284, 16.859], [-4.435, 2.484, 16.745], [-12.336, 5.244, 16.964], [-15.676, 5.279, 16.917], [-13.947, 2.166, 16.93], [-5.999, 3.323, 17.974], [-4.38, 0.553, 17.885], [-9.226, 3.248, 18.049], [-7.682, 0.653, 17.977], [-12.434, 3.294, 18.126], [-10.757, 0.632, 18.039], [-15.619, 3.224, 18.052], [-14.019, 0.289, 17.939], [-2.864, 3.272, 17.977], [-1.207, 0.68, 18.021], [-4.41, 4.427, 19.133], [-2.899, 1.354, 19.294], [-7.641, 4.428, 19.198], [-5.978, 1.308, 19.244], [-10.746, 4.402, 19.22], [-9.225, 1.354, 19.374], [-14.099, 4.305, 19.263], [-12.457, 1.251, 19.278], [-1.254, 4.409, 19.224], [-15.5, 1.282, 19.309], [-7.582, 2.438, 20.271], [-5.968, 5.125, 20.543], [-10.861, 2.419, 20.33], [-9.224, 5.155, 20.618], [-13.959, 2.424, 20.374], [-12.429, 5.056, 20.522], [-1.192, 2.396, 20.259], [-15.631, 5.135, 20.615], [-4.471, 2.505, 20.318], [-2.886, 5.15, 20.566], [-6.07, 3.165, 21.702], [-4.448, 0.616, 21.581], [-9.195, 3.155, 21.672], [-7.581, 0.527, 21.531], [-12.372, 3.184, 21.739], [-10.88, 0.531, 21.604], [-15.651, 3.117, 21.658], [-13.923, 0.499, 21.616], [-2.781, 3.189, 21.631], [-1.305, 0.518, 21.569], [-9.18, 1.208, 22.9], [-7.62, 4.322, 22.848], [-12.384, 1.364, 22.983], [-10.821, 4.297, 22.902], [-15.647, 1.164, 22.852], [-14.022, 4.223, 22.861], [-2.838, 1.364, 22.914], [-1.229, 4.266, 22.883], [-6.076, 1.223, 22.915], [-4.389, 4.3, 22.84]]}, "structure_relaxed_in_r2scan": {"lattice_angstrom": [[0.0, 5.714, 0.0], [-16.008, 0.0, 0.0], [4.475, -1.442, 41.125]], "species": ["N", "N", "N", "N", "N", "N", "N", "N", "N", "N", "Ta", "Ta", "Ta", "Ta", "Ta", "Ta", "Ta", "Ta", "N", "N", "N", "N", "N", "N", "N", "N", "N", "N", "Ta", "Ta", "In", "In", "P", "In", "P", "P", "In", "P", "P", "P", "P", "Ga", "Ga", "Ga", "Ga", "In", "In", "In", "In", "P", "P", "P", "P", "Ga", "P", "Ga", "P", "Ga", "P", "Ga", "P", "P", "In", "P", "In", "P", "In", "P", "In", "Ga", "P", "Ga", "P", "Ga", "P", "Ga", "P", "P", "In", "P", "In", "P", "In", "P", "In", "Ga", "P", "Ga", "P", "Ga", "P", "Ga", "P", "P", "In", "P", "In", "P", "In", "P", "In", "Ga", "P", "Ga", "P", "Ga", "P", "Ga", "P", "P", "P", "P", "P", "In", "In", "In", "In", "P", "Ga", "Ga", "Ga", "Ga", "P", "P", "P", "In", "P", "In", "P", "P", "In", "In", "Ta", "Ta", "N", "N", "N", "N", "N", "N", "N", "N", "N", "N", "Ta", "Ta", "Ta", "Ta", "Ta", "Ta", "Ta", "Ta", "N", "N", "N", "N", "N", "N", "N", "N", "N", "N", "Ta", "Ta", "Ta", "Ta", "Ta", "Ta", "Ta", "Ta", "Ta", "Ta", "N", "N", "N", "N", "N", "N", "N", "N", "N", "N", "Ta", "Ta", "Ta", "Ta", "Ta", "Ta", "Ta", "Ta", "Ta", "Ta", "N", "N", "N", "N", "N", "N", "N", "N", "N", "N", "Ta", "Ta", "Ta", "Ta", "Ta", "Ta", "Ta", "Ta", "Ta", "Ta"], "cartesian_positions_angstrom": [[-5.542, 3.665, -17.052], [-8.95, 3.728, -17.048], [-0.913, 0.746, -16.815], [-7.124, 0.768, -16.871], [-2.492, 3.632, -17.002], [-14.996, 3.692, -16.918], [-13.653, 0.731, -16.804], [-3.956, 0.806, -16.886], [-10.35, 0.947, -16.908], [-11.897, 3.748, -16.972], [-8.696, 1.852, -15.782], [-15.273, 1.853, -15.702], [-2.286, 1.861, -15.725], [-10.336, 4.53, -15.505], [-5.713, 1.865, -15.732], [-13.714, 4.63, -15.401], [-3.976, 4.62, -15.423], [-12.135, 1.771, -15.696], [-11.98, 5.542, -14.91], [-4.026, 2.807, -14.81], [-8.824, 5.596, -14.732], [-0.848, 2.751, -14.598], [-15.192, 5.595, -14.57], [-7.18, 2.772, -14.665], [-2.451, 5.561, -14.539], [-5.554, 5.604, -14.637], [-13.584, 2.791, -14.552], [-10.327, 2.806, -14.575], [-7.215, 4.671, -14.183], [-0.799, 4.625, -14.056], [-10.054, 3.033, -12.229], [-13.882, 3.0, -12.136], [-11.986, 4.639, -12.03], [-2.537, 2.731, -11.998], [-7.685, 4.307, -11.827], [-0.246, 4.131, -11.733], [-5.206, 3.554, -11.318], [-10.018, 1.361, -10.208], [-14.015, 1.281, -10.175], [-5.921, 1.397, -10.038], [-2.098, 1.131, -10.032], [-7.971, 5.874, -10.036], [-11.997, 5.661, -9.973], [-0.026, 5.703, -9.957], [-4.126, 5.594, -9.825], [-14.006, 2.808, -8.091], [-9.983, 2.844, -8.093], [-2.003, 2.788, -8.06], [-6.063, 2.865, -7.969], [-8.018, 4.482, -8.044], [-16.01, 4.369, -7.984], [-12.006, 4.384, -7.973], [-4.006, 4.323, -7.863], [-12.006, 0.0, -6.003], [-14.007, 1.308, -6.003], [-8.004, 0.0, -6.003], [-10.005, 1.308, -6.003], [-4.002, 0.0, -6.003], [-6.003, 1.308, -6.003], [0.0, 0.0, -6.003], [-2.001, 1.308, -6.003], [-12.006, 4.406, -4.002], [-14.007, 2.857, -4.002], [-8.004, 4.406, -4.002], [-10.005, 2.857, -4.002], [-4.002, 4.406, -4.002], [-6.003, 2.857, -4.002], [0.0, 4.406, -4.002], [-2.001, 2.857, -4.002], [-12.006, 0.0, -2.001], [-14.007, 1.308, -2.001], [-8.004, 0.0, -2.001], [-10.005, 1.308, -2.001], [-4.002, 0.0, -2.001], [-6.003, 1.308, -2.001], [0.0, 0.0, -2.001], [-2.001, 1.308, -2.001], [-12.006, 4.406, 0.0], [-14.007, 2.857, 0.0], [-8.004, 4.406, 0.0], [-10.005, 2.857, 0.0], [-4.002, 4.406, 0.0], [-6.003, 2.857, 0.0], [0.0, 4.406, 0.0], [-2.001, 2.857, 0.0], [-12.006, 0.0, 2.001], [-14.007, 1.308, 2.001], [-8.004, 0.0, 2.001], [-10.005, 1.308, 2.001], [-4.002, 0.0, 2.001], [-6.003, 1.308, 2.001], [0.0, 0.0, 2.001], [-2.001, 1.308, 2.001], [-12.006, 4.406, 4.002], [-14.007, 2.857, 4.002], [-8.004, 4.406, 4.002], [-10.005, 2.857, 4.002], [-4.002, 4.406, 4.002], [-6.003, 2.857, 4.002], [0.0, 4.406, 4.002], [-2.001, 2.857, 4.002], [-12.006, 0.0, 6.003], [-14.007, 1.308, 6.003], [-8.004, 0.0, 6.003], [-10.005, 1.308, 6.003], [-4.002, 0.0, 6.003], [-6.003, 1.308, 6.003], [0.0, 0.0, 6.003], [-2.001, 1.308, 6.003], [-0.046, 4.398, 7.993], [-11.928, 4.326, 7.959], [-8.033, 4.38, 7.942], [-3.989, 4.516, 8.047], [-14.002, 2.911, 7.926], [-5.979, 2.906, 7.98], [-2.047, 2.842, 8.079], [-9.958, 2.704, 8.124], [-13.95, 1.113, 9.768], [-0.014, 5.703, 9.976], [-11.906, 5.578, 9.962], [-4.039, 5.964, 10.005], [-7.925, 5.715, 9.892], [-6.096, 1.486, 10.096], [-1.953, 1.419, 10.265], [-9.977, 1.221, 10.243], [-13.882, 2.872, 11.384], [-4.267, 4.321, 11.665], [-6.887, 3.623, 11.433], [-15.753, 4.459, 11.988], [-12.041, 4.397, 12.049], [-9.638, 3.051, 12.404], [-1.982, 3.205, 12.257], [-13.946, 4.689, 13.976], [-4.298, 4.561, 14.054], [-13.945, 0.822, 14.52], [-6.002, 3.666, 14.468], [-2.604, 3.578, 14.494], [-9.216, 3.658, 14.773], [-4.333, 0.731, 14.518], [-7.614, 0.703, 14.701], [-1.053, 0.721, 14.798], [-10.844, 0.739, 14.751], [-15.443, 3.655, 14.755], [-12.403, 3.648, 14.777], [-9.07, 1.684, 15.761], [-7.478, 4.582, 15.38], [-15.496, 1.89, 15.59], [-1.159, 4.758, 15.681], [-10.746, 4.756, 15.617], [-12.418, 1.847, 15.486], [-5.853, 1.618, 15.646], [-2.844, 1.648, 15.717], [-7.42, 2.826, 16.786], [-9.25, 5.425, 16.981], [-10.78, 2.493, 16.91], [-6.097, 5.601, 16.886], [-1.277, 2.586, 16.858], [-2.711, 5.443, 16.945], [-4.371, 2.794, 16.688], [-12.228, 5.359, 17.118], [-15.629, 5.242, 17.059], [-13.831, 2.205, 16.996], [-5.787, 3.526, 17.99], [-4.349, 0.8, 17.895], [-9.063, 3.447, 18.189], [-7.726, 0.913, 18.018], [-12.25, 3.258, 18.242], [-10.836, 0.775, 18.22], [-15.571, 3.124, 18.058], [-14.114, 0.394, 18.096], [-2.911, 3.416, 18.108], [-1.093, 0.781, 18.147], [-4.47, 4.662, 19.25], [-2.802, 1.468, 19.357], [-7.483, 4.694, 19.162], [-5.946, 1.727, 19.214], [-10.706, 4.438, 19.399], [-9.231, 1.467, 19.463], [-13.995, 4.286, 19.284], [-12.431, 1.296, 19.487], [-1.195, 4.331, 19.324], [-15.38, 1.302, 19.478], [-7.657, 2.72, 20.399], [-6.081, 5.236, 20.687], [-10.804, 2.517, 20.472], [-8.965, 5.201, 20.723], [-13.764, 2.55, 20.602], [-12.478, 5.084, 20.702], [-1.048, 2.372, 20.413], [-15.598, 5.117, 20.748], [-4.258, 2.659, 20.425], [-2.897, 5.087, 20.638], [-5.922, 3.338, 21.745], [-4.386, 0.605, 21.664], [-9.196, 3.26, 21.86], [-7.544, 0.938, 21.43], [-12.178, 3.168, 21.962], [-10.723, 0.416, 21.798], [-15.539, 3.127, 21.797], [-13.858, 0.522, 21.781], [-2.624, 3.167, 21.796], [-1.33, 0.52, 21.668], [-8.946, 1.18, 23.062], [-7.505, 4.326, 23.001], [-12.192, 1.279, 23.243], [-10.812, 4.394, 23.166], [-15.583, 1.163, 22.874], [-13.899, 4.162, 22.953], [-2.813, 1.298, 23.139], [-1.123, 4.244, 23.003], [-6.043, 1.195, 22.906], [-4.194, 4.366, 22.991]]}}], "notes_on_the_results": {"notes": ["the relaxation of cell 4 stopped before it had settled, so those values aren't a fully relaxed interface's", "at this strain the contact's ideal crystal is unstable, and distorts in the cell as it does in the bulk; the interface energy is rough, since a thin film needn't distort just as that bulk does, and each 0.03 eV an atom between them is worth about 0.3 J/m², or 31% of the interface energy", "the search could add or remove atoms at the chemical potentials given, as if from a reservoir, and the interface energy includes what that gained; had the two crystals been their only source, with pure elements left over or the alloy's proportions shifted, the same cells would give 1.60 J/m², or less if those elements reacted in turn"]}, "run_times": ["structure search with the learned potential PET-MAD, 8 runs (102 to 270 atoms): 415 to 1,105 s each on 16 vCPUs (AMD EPYC).", "r²SCAN relaxation in our DFT code, 3 runs (167 to 212 atoms): 872 to 1,298 s each on 16 vCPUs (AMD EPYC, Intel Xeon).", "r²SCAN single point in our DFT code (167 atoms): 921 s on 16 vCPUs (AMD EPYC).", "r²SCAN single point in our DFT code (207 atoms): 257 s on 16 vCPUs (AMD EPYC).", "r²SCAN relaxation in our DFT code (270 atoms): 884 s on 60 vCPUs (AMD EPYC).", "r²SCAN single point in our DFT code, 2 runs (212 to 270 atoms): 148 to 215 s each on 60 vCPUs (AMD EPYC).", "r²SCAN single points of the bulk references in our DFT code (2 atoms): 4 s on 16 vCPUs (AMD EPYC).", "relaxation of the strained bulk contact with the learned potential PET-MAD, 4 runs (2 atoms): 18 to 19 s each on 4 vCPUs (AMD EPYC).", "relaxations of a shaken bulk supercell with the learned potential PET-MAD, 4 runs (64 to 96 atoms): 44 to 92 s each on 16 vCPUs (AMD EPYC, Intel Xeon).", "r²SCAN relaxation of a bulk supercell of the contact in our DFT code, 4 runs (64 to 96 atoms): 356 to 1,850 s each on 16 vCPUs (Intel Xeon).", "r²SCAN single point of a bulk supercell of the contact in our DFT code, 8 runs (64 to 96 atoms): 47 to 310 s each on 16 vCPUs (AMD EPYC, Intel Xeon)."]}